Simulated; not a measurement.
{"formula": "Nb3Co4B7", "space_group": "Cmcm", "property": "relaxed structure and formation energy", "method": {"name": "r²SCAN", "program": "dft", "known_error": "On magnetic metals in our tests, it missed measured formation enthalpies by 0.08 eV per atom and volumes by 2% on average. Its competing phases and elements may have used one too. Put on one zero, their energies agreed within 0.13 meV per atom in nine of ten, but about one magnetic run in fifty ended in another state."}, "notes": ["A learned potential took the relaxation's first steps, and DFT finished it. No distortion of lower symmetry was looked for, except any that an order of spins or orbitals brings, so the crystal may be unstable against one.", "The hull is built from a list of measured and predicted phases of these elements, in the same method. Most of those were relaxed by a learned potential and then loosely by DFT, which in a few left the potential's cell as it was.", "In our tests the cohesive energies of 22 transition metals missed by 0.4 eV per atom on average, and a compound carries its elements' errors in proportion.", "The states at the Fermi level are averaged over about 0.1 eV.", "A label such as Nb1 counts that element's sites, in the structure's order.", "The formation energy is relative to bcc Nb, ferromagnetic fcc Co (lower in r²SCAN than its usual form) and α-rhombohedral B.", "Our list of phases has no other structure of this formula, so none was compared.", "r²SCAN puts the magnetic metals Cr, Fe and Co too low in energy beside many of their compounds, so one that has been made can seem unstable, most of all where that element is among its competing phases. In our tests, the formation energies of CoSb, Co₂P, Zr₂Co, HfCo₂, FeGe, FeSi and Cr₃Si lay about 0.1 to 0.2 eV per atom above measured ones, but those of Pt's alloys with Cr or Fe (CrPt₃, FePt, FePt₃ and Fe₃Pt) lay about as far below."], "caution": "Some of these results are doubtful; see the notes after them.", "structure": {"cell": {"a": 3.181, "b": 18.29, "c": 8.842}, "sites": [["Nb", "4c", 0, 0.1985, 0.25], ["Nb", "8f", 0, 0.0808, 0.555], ["Co", "4c", 0, 0.0419, 0.25], ["Co", "4c", 0, 0.3438, 0.25], ["Co", "8f", 0, 0.301, 0.5058], ["B", "4c", 0, 0.4549, 0.25], ["B", "8f", 0, 0.2101, 0.6449], ["B", "8f", 0, 0.3901, 0.6477], ["B", "8f", 0, 0.4845, 0.5933]], "relaxed_in": "r²SCAN", "before_relaxation": {"source": "a measured one from the Crystallography Open Database", "space_group": "Cmcm", "cell": {"a": 3.202, "b": 18.432, "c": 8.917}, "sites": [["Nb", "4c", 0, 0.1977, 0.25], ["Nb", "8f", 0, 0.0807, 0.5551], ["Co", "4c", 0, 0.0418, 0.25], ["Co", "4c", 0, 0.3448, 0.25], ["Co", "8f", 0, 0.3013, 0.5053], ["B", "4c", 0, 0.459, 0.25], ["B", "8f", 0, 0.211, 0.648], ["B", "8f", 0, 0.391, 0.645], ["B", "8f", 0, 0.485, 0.591]]}}, "values": {"formation_energy_eV_per_atom": -0.568, "energy_above_hull_meV_per_atom": 7, "cohesive_energy_eV_per_atom": 6.39, "band_gap_eV": 0.0, "states_at_fermi_level_per_eV_per_atom": 0.37, "unenhanced_sommerfeld_coefficient_mJ_per_K2_per_mol_of_atoms": 0.87, "density_g_per_cm3": 7.62, "volume_Å3_per_atom": 9.19, "magnetic_order": "ferromagnetic", "kind_of_order_is_decided_in_this_method": false, "net_moment_μB_per_formula_unit": 1.31, "dimensions_of_bonding": 3, "is_polar": false, "nearest_neighbours_Å": {"B–B": 1.74, "Co–B": 2.03, "Nb–B": 2.38}, "neighbours": {"Nb1": "8 B (4 at 2.44 and 4 at 2.49 Å), 8 Co at 2.66 to 2.94 Å and 2 Nb at 3.18 Å", "Nb2": "9 B at 2.38 to 2.50 Å, 6 Co at 2.72 to 2.83 Å and 3 Nb (1 at 3.11 and 2 at 3.18 Å)", "Co1": "10 B (4 at 2.16, 4 at 2.21 and 2 at 2.25 Å) and 5 Nb (2 at 2.79, 2 at 2.83 and 1 at 2.86 Å)", "Co2": "5 B (1 at 2.03 and 4 at 2.09 Å), 2 Co at 2.39 Å and 5 Nb (1 at 2.66 and 4 at 2.72 Å)", "Co3": "4 B (1 at 2.06, 1 at 2.07 and 2 at 2.09 Å), 3 Co (1 at 2.39 and 2 at 2.45 Å) and 5 Nb (2 at 2.68, 2 at 2.74 and 1 at 2.94 Å) [CoB₄ tetrahedron, angles 99 to 118°]", "B1 and B3": "2 B at 1.77 to 1.81 Å (103 to 106° apart), 3 Co at 2.03 to 2.25 Å and 4 Nb at 2.44 to 2.45 Å", "B2": "1 B at 1.86 Å, 5 Co (1 at 2.07 and 4 at 2.09 Å) and 3 Nb (2 at 2.49 and 1 at 2.50 Å)", "B4": "3 B (1 at 1.74, 1 at 1.77 and 1 at 1.79 Å), 2 Co at 2.16 Å and 4 Nb (2 at 2.38 and 2 at 2.40 Å)"}, "lowest_mixture_of_other_formulas": [{"formula": "NbCoB2", "space_group": "Pnma", "share_of_atoms": 0.857, "formation_energy_eV_per_atom": -0.622, "structure_is_from": "our own calculations"}, {"formula": "CoB", "space_group": "Pnma", "share_of_atoms": 0.143, "formation_energy_eV_per_atom": -0.287, "structure_is_from": "the Materials Project"}], "energy_above_that_mixture_meV_per_atom": 7}, "measured": ["Measured at an unlisted temperature: a = 3.202 Å, b = 18.432 Å and c = 8.917 Å (Soviet Physics, Crystallography 31, 108, 1986; COD 1511666). The relaxed volume is 2.2% smaller. In the measured cell, the relaxed fractional coordinates put every atom within 0.08 Å of its measured place.", "Measured: volume 9.40 Å³/atom (diffraction)."], "notes_on_the_results": {"notes": ["The relaxed crystal is itself among the listed phases, one from the Materials Project, and the Materials Project or the COD lists a sample in its space group.", "The magnetic order is undecided, since the lowest states are too close to rank with confidence. DFT often gives a metal weak moments that the real one lacks, so this one's may not be real."]}, "run_times": {"relaxation_and_ground_state": ["The learned potential PET-OMat, first guess at the structure, which DFT may not use (28 atoms): 8 s on 4 vCPUs (AMD EPYC).", "r²SCAN single point (28 atoms, 40 k-points, spin-polarised): 34 s on 4 vCPUs (AMD EPYC).", "r²SCAN single point, 14 runs: from 10 s (28 atoms, 192 k-points, light settings) to 78 s (56 atoms, 96 k-points, spin-polarised, light settings) on 16 vCPUs (AMD EPYC), summing to 12 min.", "r²SCAN relaxation (28 atoms, 144 k-points, spin-polarised, 5 steps): 31 s on 16 vCPUs (AMD EPYC).", "r²SCAN single point, 14 runs (spin-polarised, light settings): from 54 s (28 atoms, 192 k-points) to 13 min (56 atoms, 96 k-points) on 16 vCPUs (AMD EPYC), summing to 77 min.", "r²SCAN single point with band energies (28 atoms, 400 k-points, bands at 181 k-points, spin-polarised): 64 s on 16 vCPUs (AMD EPYC).", "Together these used 24 vCPU-hours."]}}